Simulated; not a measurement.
{"material": "amorphous SiO₂/largely crystalline HfO₂ with an oxide layer of 50% Dy and 50% Zr, at 3.6×10¹⁴ cations/cm²", "family": "thinner and thicker dipole layers between amorphous silica and largely crystalline hafnia", "design": {"dopant": "Dy", "codopant": "Zr", "share": 50, "cations": 4}, "added_cations_1e14_per_cm2": {"Dy": 1.81, "Zr": 1.81}, "method": "Learned potentials made this structure. NEP89 quenched the two films, and PET-MAD relaxed them, and then, with every mass set to 25 u, melted the middle of the stack at 5000 K, held it at 3200 K for 4.5 ps, cooled it to 1400 K in 9 ps and then to 100 K, and relaxed it. r²SCAN in our DFT code at 500 eV (PAW, Γ point, dipole correction) then relaxed it for up to 12 steps, towards 0.12 eV/Å. Atoms tagged 0 stayed where the potentials put them, and those tagged 2 moved as one body. The undoped stacks' and crystalline oxides' values were calculated beforehand in our DFT code, with the same PAW files. A threshold shift is the vacuum step of a blank, which is the same stack with a layer of HfO₂, less this stack's. The learned potential is poor for open 4f shells, so it melted Y in place of Dy, and only the DFT relaxation tells the two apart. There Dy is trivalent, with its 4f electrons held in the core, so their levels are left out of the gap. The blank's layer has as many cations as this one. What HSE06 adds to the blank is taken from a blank with eight. No cell was tested for whether bonds still join the silica to the hafnia.", "check_against_measurements": "At this dose the method failed its check. With La, Al and Y, mean shifts from the blank were 0.165 V off, where predicting no shift gives 0.166, though the three came out in the measured order. From the stack with no layer, which wasn't the check's zero, they were 0.05 V off. The measured values were interpolated or scaled from other doses, and the other elements and quantities are unchecked at this one. Measured with Dy alone, in other stacks: about −0.25 V from a 1 nm cap, of which an unknown share reached the interface (Van Elshocht et al., Journal of Vacuum Science and Technology B 27, 209, 2009). No measured shift was compared for Zr.", "limits": "There is no silicon channel, gate metal or fixed charge, and the layer was put at the interface by hand. The potentials have no explicit long-range electrostatics. PET-MAD's energies favour large dipoles more than r²SCAN's do, so it probably exaggerates differences between layers. The slab's free faces can set its gap. The melt's height is fixed by an assumed volume for each oxide, which the added thickness mostly repeats.", "note": "This is one small glass. Its step scatters from glass to glass by 0.6 to 1.2 V, depending on the layer, so only the mean of many is a prediction. A state's shares are as our DFT code divides it among the atoms, and another division would give other shares.", "caution": "Some of these results are doubtful; see the notes after them.", "zero_of_the_shifts": "The blank only adds HfO₂ to HfO₂, which should shift nothing, yet its vacuum step lies 0.21 ± 0.05 V from that of the stack with no layer, for an unknown cause. So the zero of these shifts is unsure by about that much, and those from the blank were mostly more negative than the measured ones. This layer's mean shift is negative from the blank and positive from the stack with no layer, so the calculation doesn't show which way it moves a threshold.", "threshold_shift_of_all_cells_V": {"mean": -0.064, "standard_error": 0.065, "cells": 128, "mean_from_the_stack_with_no_layer": 0.15}, "r2SCAN": {"vacuum_step_hafnia_less_silica_eV": -2.434, "slab_gap_eV": 4.265, "highest_filled_state_shares": {"Si": 0.02, "O": 0.95, "Hf": 0.01, "Zr": 0.01, "Dy": 0.0}, "lowest_empty_state_shares": {"Si": 0.0, "O": 0.4, "Hf": 0.59, "Zr": 0.0, "Dy": 0.0}, "threshold_shift_V": 0.499, "largest_force_left_eV_per_angstrom": 0.12, "dopants": {"Dy": {"effective_coordination_number": 4.86, "oxygen_bond_angstrom": 2.233, "share_of_its_oxygens_on_Si": 0.36, "share_of_its_oxygens_on_Hf": 0.82}, "Zr": {"effective_coordination_number": 4.5, "oxygen_bond_angstrom": 2.048, "share_of_its_oxygens_on_Si": 0.5, "share_of_its_oxygens_on_Hf": 0.5}}, "Si_O_Si_bridges": 42, "oxygens_on_one_Si": 12, "O_O_bonds": 0}, "structure_from_the_learned_potentials": {"cell_angstrom": [10.5, 10.5, 28.0], "elements": "Si O O O O Si Si O O O Si O Si O O Si Si O Si Si O O O O O O O Si O O Si O O O O O O O Si O Si Si O O Si O Si O O O O Si O O O O Si O O O Si O O Si O O Si O O Si Si Si O Hf Hf O O O O O O O O Hf O Hf O O O O O Hf O Hf O Hf O O O O O Hf Hf O O Hf Hf O O O O O Hf Hf O O O O Hf Hf O O O O Hf Hf O O O O Hf Hf O O Hf Hf O Hf Hf O O O Hf O O Zr O O O Zr O O Dy O Dy", "tags": "00000101101101110010101010110010110000110110010101101101111000011010010022122212111111222121212112212111221211122211112212211211122222211221221111111111111", "positions_angstrom": [[2.89, 8.423, 5.9], [7.888, 6.806, 6.249], [8.286, 2.009, 7.227], [9.665, 8.575, 5.752], [4.387, 8.602, 5.325], [1.073, 9.971, 15.304], [6.776, 9.222, 8.782], [4.395, 3.651, 9.977], [1.203, 6.741, 12.264], [8.072, 8.752, 7.918], [10.391, 9.907, 12.55], [10.446, 4.795, 10.19], [1.938, 3.24, 6.967], [7.225, 10.373, 9.815], [7.312, 4.403, 14.012], [9.082, 5.673, 10.026], [1.843, 8.073, 8.442], [3.144, 2.26, 6.488], [8.605, 7.473, 12.344], [1.388, 6.0, 6.442], [6.02, 1.953, 10.644], [4.971, 0.527, 5.735], [1.31, 9.285, 12.153], [1.742, 9.541, 5.543], [7.498, 5.433, 10.444], [8.966, 5.626, 8.437], [9.343, 7.0, 10.945], [8.733, 3.785, 14.607], [0.643, 9.047, 7.9], [0.4, 2.81, 6.663], [10.138, 1.642, 10.313], [2.182, 4.626, 6.204], [3.55, 8.026, 12.268], [9.006, 4.471, 16.059], [7.006, 9.18, 5.49], [5.868, 2.868, 6.18], [1.496, 6.551, 7.974], [10.315, 5.756, 6.145], [2.059, 7.959, 11.638], [6.378, 7.883, 9.64], [8.16, 8.385, 6.324], [7.365, 1.108, 10.902], [0.296, 9.279, 16.58], [10.125, 0.452, 6.273], [8.85, 5.644, 6.813], [0.892, 2.578, 10.728], [0.329, 9.528, 6.362], [2.104, 8.047, 10.012], [4.987, 1.571, 8.239], [8.59, 2.119, 10.452], [4.935, 6.063, 10.766], [9.874, 1.693, 7.244], [10.178, 0.464, 11.383], [7.364, 0.764, 12.453], [2.157, 7.042, 5.465], [6.986, 7.31, 12.132], [6.43, 6.671, 10.71], [2.467, 4.767, 10.934], [9.062, 8.997, 12.532], [5.635, 9.435, 7.655], [4.702, 1.822, 6.646], [6.578, 3.609, 8.541], [3.113, 8.473, 7.517], [4.096, 4.722, 11.151], [0.058, 10.374, 14.1], [1.97, 3.516, 8.552], [1.357, 3.97, 10.032], [10.328, 1.296, 8.729], [8.047, 4.34, 6.349], [5.494, 2.693, 9.336], [7.188, 3.207, 7.071], [5.518, 9.542, 6.042], [3.514, 2.064, 20.847], [0.014, 0.594, 22.24], [2.078, 6.966, 16.395], [7.01, 2.063, 20.852], [5.259, 4.551, 22.617], [5.265, 6.992, 22.668], [5.315, 8.907, 18.868], [5.266, 9.8, 22.613], [0.128, 2.879, 17.256], [8.45, 2.2, 15.059], [8.805, 8.662, 19.02], [3.355, 9.692, 18.54], [6.684, 0.799, 16.97], [10.467, 4.582, 18.511], [0.011, 4.592, 20.66], [0.008, 7.315, 20.855], [0.019, 9.843, 20.656], [1.588, 0.512, 18.655], [1.766, 9.798, 22.611], [4.02, 8.403, 14.129], [3.511, 4.592, 20.662], [3.483, 4.773, 18.527], [0.012, 2.066, 20.854], [7.068, 4.892, 18.539], [3.792, 5.91, 16.897], [3.512, 7.313, 20.858], [8.76, 4.551, 22.616], [6.975, 3.312, 17.317], [7.016, 7.311, 20.849], [1.963, 2.003, 17.395], [5.331, 7.25, 17.196], [8.866, 5.885, 18.297], [1.766, 1.739, 22.664], [3.515, 0.593, 22.238], [5.218, 2.338, 17.165], [8.758, 6.996, 22.675], [2.393, 5.99, 14.708], [3.928, 0.906, 17.737], [8.761, 3.388, 19.017], [3.518, 9.838, 20.657], [7.012, 5.845, 22.244], [8.76, 3.181, 21.142], [2.118, 8.771, 14.871], [7.099, 8.385, 16.913], [10.029, 4.062, 13.678], [5.358, 6.069, 18.862], [7.011, 0.596, 22.243], [8.762, 8.431, 21.14], [8.988, 0.542, 18.128], [1.76, 4.548, 22.616], [8.766, 9.804, 22.608], [1.552, 5.783, 18.047], [8.651, 2.271, 17.136], [1.761, 8.429, 21.14], [1.773, 0.83, 15.803], [1.716, 8.508, 19.005], [3.405, 3.369, 17.015], [5.26, 1.744, 22.67], [5.261, 3.183, 21.142], [5.265, 8.429, 21.141], [1.756, 6.99, 22.67], [7.012, 9.841, 20.659], [0.007, 5.844, 22.246], [7.217, 9.772, 18.328], [1.826, 3.444, 19.065], [1.763, 3.181, 21.14], [3.509, 5.843, 22.247], [0.191, 6.634, 15.754], [8.76, 1.744, 22.669], [7.013, 4.589, 20.661], [0.026, 9.686, 18.538], [5.134, 3.438, 18.966], [5.154, 6.906, 14.853], [5.444, 4.804, 14.457], [9.072, 6.729, 13.718], [5.326, 2.839, 15.175], [4.533, 4.458, 12.714], [0.542, 5.824, 13.87], [5.089, 9.958, 14.316], [6.607, 5.735, 16.631], [8.554, 6.708, 16.138], [3.593, 8.44, 16.936], [6.533, 1.019, 14.345]]}, "structure_after_r2SCAN": {"cell_angstrom": [10.5, 10.5, 28.0], "elements": "Si O O O O Si Si O O O Si O Si O O Si Si O Si Si O O O O O O O Si O O Si O O O O O O O Si O Si Si O O Si O Si O O O O Si O O O O Si O O O Si O O Si O O Si O O Si Si Si O Hf Hf O O O O O O O O Hf O Hf O O O O O Hf O Hf O Hf O O O O O Hf Hf O O Hf Hf O O O O O Hf Hf O O O O Hf Hf O O O O Hf Hf O O O O Hf Hf O O Hf Hf O Hf Hf O O O Hf O O Zr O O O Zr O O Dy O Dy", "tags": "00000101101101110010101010110010110000110110010101101101111000011010010022122212111111222121212112212111221211122211112212211211122222211221221111111111111", "positions_angstrom": [[2.89, 8.423, 5.9], [7.888, 6.806, 6.249], [8.286, 2.009, 7.227], [9.665, 8.575, 5.752], [4.387, 8.602, 5.325], [1.012, 9.744, 15.092], [6.776, 9.222, 8.782], [4.362, 3.633, 9.915], [1.178, 6.687, 12.167], [8.072, 8.752, 7.918], [10.343, 9.83, 12.436], [10.411, 4.693, 10.194], [1.938, 3.24, 6.967], [7.234, 10.431, 9.724], [7.491, 4.229, 13.966], [9.06, 5.595, 10.014], [1.843, 8.073, 8.442], [3.144, 2.26, 6.488], [8.595, 7.367, 12.309], [1.388, 6.0, 6.442], [6.04, 1.989, 10.647], [4.971, 0.527, 5.735], [1.281, 9.238, 12.075], [1.742, 9.541, 5.543], [7.467, 5.382, 10.422], [8.966, 5.626, 8.437], [9.33, 6.923, 10.915], [8.867, 3.512, 14.545], [0.643, 9.047, 7.9], [0.4, 2.81, 6.663], [10.136, 1.621, 10.298], [2.182, 4.626, 6.204], [3.523, 7.939, 12.28], [9.124, 4.128, 16.056], [7.006, 9.18, 5.49], [5.868, 2.868, 6.18], [1.496, 6.551, 7.974], [10.315, 5.756, 6.145], [2.06, 7.916, 11.606], [6.396, 7.9, 9.676], [8.16, 8.385, 6.324], [7.382, 1.123, 10.83], [0.121, 9.116, 16.319], [10.125, 0.452, 6.273], [8.85, 5.644, 6.813], [0.915, 2.506, 10.746], [0.329, 9.528, 6.362], [2.152, 8.033, 9.995], [4.987, 1.571, 8.239], [8.61, 2.161, 10.462], [4.909, 6.042, 10.715], [9.874, 1.693, 7.244], [10.099, 0.35, 11.252], [7.404, 0.63, 12.334], [2.157, 7.042, 5.465], [6.973, 7.212, 12.137], [6.412, 6.636, 10.687], [2.454, 4.7, 10.961], [9.038, 8.89, 12.508], [5.635, 9.435, 7.655], [4.702, 1.822, 6.646], [6.578, 3.609, 8.541], [3.113, 8.473, 7.517], [4.095, 4.685, 11.103], [0.012, 10.337, 13.967], [1.97, 3.516, 8.552], [1.352, 3.909, 10.037], [10.328, 1.296, 8.729], [8.047, 4.34, 6.349], [5.494, 2.69, 9.321], [7.188, 3.207, 7.071], [5.518, 9.542, 6.042], [3.511, 1.652, 20.569], [0.01, 0.181, 21.962], [2.02, 6.71, 16.325], [7.006, 1.651, 20.574], [5.255, 4.139, 22.339], [5.261, 6.58, 22.39], [5.296, 8.51, 18.612], [5.262, 9.388, 22.335], [0.132, 2.395, 17.022], [8.518, 1.932, 14.895], [8.81, 8.262, 18.747], [3.362, 9.347, 18.261], [6.748, 0.455, 16.744], [10.398, 4.209, 18.135], [0.007, 4.179, 20.382], [0.005, 6.903, 20.577], [0.016, 9.43, 20.378], [1.614, 0.123, 18.424], [1.763, 9.385, 22.333], [3.984, 8.186, 14.164], [3.508, 4.18, 20.383], [3.46, 4.399, 18.286], [0.008, 1.654, 20.576], [7.066, 4.524, 18.3], [3.734, 5.65, 16.758], [3.509, 6.9, 20.579], [8.756, 4.139, 22.337], [6.981, 2.951, 17.081], [7.013, 6.898, 20.57], [1.997, 1.65, 17.186], [5.333, 6.904, 16.964], [8.814, 5.547, 18.125], [1.763, 1.327, 22.385], [3.511, 0.181, 21.96], [5.228, 1.998, 16.915], [8.754, 6.583, 22.397], [2.393, 5.846, 14.593], [3.973, 0.571, 17.56], [8.764, 3.002, 18.762], [3.515, 9.425, 20.378], [7.009, 5.433, 21.966], [8.757, 2.769, 20.864], [1.96, 8.48, 14.692], [7.105, 8.031, 16.687], [10.156, 3.873, 13.648], [5.377, 5.688, 18.627], [7.008, 0.183, 21.964], [8.758, 8.019, 20.862], [8.941, 0.182, 18.059], [1.756, 4.135, 22.338], [8.762, 9.392, 22.33], [1.534, 5.378, 17.87], [8.628, 1.849, 16.966], [1.758, 8.016, 20.861], [1.891, 0.486, 15.601], [1.725, 8.098, 18.626], [3.427, 3.036, 16.746], [5.256, 1.332, 22.392], [5.258, 2.771, 20.864], [5.262, 8.017, 20.863], [1.752, 6.578, 22.391], [7.009, 9.429, 20.381], [0.004, 5.431, 21.967], [7.224, 9.398, 18.11], [1.825, 3.051, 18.8], [1.759, 2.769, 20.862], [3.506, 5.431, 21.969], [0.167, 6.347, 15.688], [8.756, 1.332, 22.391], [7.01, 4.176, 20.382], [0.005, 9.349, 18.286], [5.129, 3.048, 18.716], [5.185, 6.654, 14.744], [5.589, 4.57, 14.347], [9.095, 6.58, 13.646], [5.412, 2.565, 14.951], [4.614, 4.358, 12.622], [0.588, 5.686, 13.73], [5.073, 9.731, 14.291], [6.582, 5.354, 16.38], [8.525, 6.412, 15.932], [3.646, 8.184, 16.57], [6.565, 0.739, 14.201]]}, "notes_on_the_results": {"known_limit": "Where our DFT code holds a lanthanide's 4f shell in the core, it uses pslibrary's PAW files with an added f projector. That projector was set by agreement with VASP, so a repeat in VASP isn't wholly independent. "}, "run_times": ["melt and quench of 2 cells with the learned potential PET-MAD, 64 runs (155 atoms): 1,913 to 5,503 s each on 4 vCPUs (AMD EPYC, Intel Xeon).", "r²SCAN relaxation in our DFT code, 128 runs (155 atoms): 96 to 713 s each on 16 vCPUs (AMD EPYC, Intel Xeon).", "HSE06 single point in our DFT code, 4 runs (155 atoms): 552 to 812 s each on 16 vCPUs (AMD EPYC)."]}